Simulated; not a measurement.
{"series": "IrCl*, on the clean faces of conductors", "what_changes": "the face", "about": "These values are gathered from the members' own records, and the series may have further members that aren't given here. A pair of members is compared in the methods that have both. The methods disagree on it if two put it in opposite orders, each by more than any stated margin, and it's otherwise too close to tell if one is within that margin. Signs are counted likewise. A percentage is null where the mean size is within the margin. Agreement between methods doesn't show that they're right.", "quantities": [{"quantity": "the energy of Ir(solid) + HCl(g) → IrCl* + 0.5 H2(g), in eV", "methods_and_checks": ["Plane-wave PAW DFT. rev-vdW-DF2 made the structures and vibrations, from starts that learned potentials proposed, and r²SCAN+rVV10, optB88-vdW and RPBE are single points on those structures. optB88-vdW is close kin to rev-vdW-DF2, so their agreement shows little, and RPBE has no dispersion, so it binds large fragments too weakly. A star marks what is adsorbed. Each fragment is alone in its cell on a clean face, where a film that grows is crowded and rough. Energies are electronic, with no zero-point energy unless they say so. Against 9 binding energies of H, O and small molecules on Ru, Rh and Ir, derived from measurements, the mean absolute error was 0.33 eV (29% of the mean size) in rev-vdW-DF2, 0.49 (43%) in r²SCAN+rVV10, 0.33 (29%) in optB88-vdW and 0.29 (25%) in RPBE. In rev-vdW-DF2, all of them were too strong. RPBE's error is mostly that of NH₃ and two alkanes, which it binds too weakly or not at all. In rev-vdW-DF2, 7 differences between them of over 0.2 eV (0.61 on average) were 25% off, and 100% had the right sign. So rev-vdW-DF2 missed our pass mark (0.2 eV and 25%, with differences under 50% off and 85% right in sign). Trends between faces are barely tested. No measured case had a halogen, a precursor or a large ligand, or was on Mo or a compound. In all 26 whole reactions that were checked against tabulated enthalpies (of metal halides, carbonyls and RuO₄), all four methods put the way from the gaseous precursor to the film too far uphill, by a mean 1.6 to 1.9 eV a molecule (47% to 57% of the mean size). Their spread doesn't show this error, and how it's shared among the steps is unknown."], "members": [{"member": "Ir(111)", "rev-vdW-DF2": 0.02, "r²SCAN+rVV10": -0.05, "optB88-vdW": -0.1, "RPBE": 0.11}, {"member": "IrAl(110)", "rev-vdW-DF2": 0.13, "r²SCAN+rVV10": 0.11, "optB88-vdW": -0.04, "RPBE": 0.21}, {"member": "IrSi(011)", "rev-vdW-DF2": -0.22, "r²SCAN+rVV10": -0.25, "optB88-vdW": -0.34, "RPBE": 0.0}], "agreement": {"margin": 0.05, "all methods but RPBE": {"on_each_member's_sign": {"agree": 1, "disagree": 0, "too_close_to_tell": 2}, "on_each_pair's_order": {"agree": 3, "disagree": 0}}, "all methods": {"on_each_member's_sign": {"agree": 0, "disagree": 1, "too_close_to_tell": 2}, "on_each_pair's_order": {"agree": 3, "disagree": 0}}, "r²SCAN+rVV10 against rev-vdW-DF2": {"on_each_member's_sign": {"agree": 2, "disagree": 0, "too_close_to_tell": 1}, "on_each_pair's_order": {"agree": 3, "disagree": 0}, "mean_difference": -0.04, "mean_absolute_difference_as_percent_of_the_mean_size": 32.4, "mean_absolute_difference_in_changes_between_members_as_percent_of_their_mean_size": 14.3}, "optB88-vdW against rev-vdW-DF2": {"on_each_member's_sign": {"agree": 1, "disagree": 0, "too_close_to_tell": 2}, "on_each_pair's_order": {"agree": 3, "disagree": 0}, "mean_difference": -0.137, "mean_absolute_difference_as_percent_of_the_mean_size": 110.8, "mean_absolute_difference_in_changes_between_members_as_percent_of_their_mean_size": 14.3}, "RPBE against rev-vdW-DF2": {"on_each_member's_sign": {"agree": 1, "disagree": 0, "too_close_to_tell": 2}, "on_each_pair's_order": {"agree": 3, "disagree": 0}, "mean_difference": 0.13, "mean_absolute_difference_as_percent_of_the_mean_size": 105.4, "mean_absolute_difference_in_changes_between_members_as_percent_of_their_mean_size": 40.0}}}]}